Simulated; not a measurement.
{"formula": "Al4TiO8", "space_group": "C2/m", "property": "relaxed structure and formation energy", "method": {"name": "r²SCAN", "program": "dft", "known_error": "On oxides and halides in our tests, it missed measured formation enthalpies by 0.07 eV per atom and volumes by 1% on average. Its competing phases and elements may have used any of our builds. Put on one zero, their energies agreed within 0.13 meV per atom in nine of ten, but about one magnetic run in fifty ended in another state."}, "notes": ["A learned potential took the relaxation's first steps, and DFT finished it. No distortion of lower symmetry was looked for, except any that an order of spins or orbitals brings, so the crystal may be unstable against one.", "The hull is built from a list of measured and predicted phases of these elements, in the same method. Most of those were relaxed by a learned potential and then loosely by DFT, which in a few left the potential's cell as it was.", "In our tests the cohesive energies of 22 transition metals missed by 0.4 eV per atom on average, and a compound carries its elements' errors in proportion.", "A label such as Al1 counts that element's sites, in the structure's order.", "The formation energy is relative to fcc Al, ω-Ti (lower in r²SCAN than its usual form) and O₂ molecules.", "Our list of phases has no other structure of this formula, so none was compared.", "The gap in r²SCAN is typically 20 to 30% too narrow, by our tests."], "values": {"formation_energy_eV_per_atom": -3.291, "energy_above_hull_meV_per_atom": 21, "cohesive_energy_eV_per_atom": 6.5, "band_gap_eV": 2.91, "gap_is_direct": false, "least_direct_gap_eV": 2.92, "density_g_per_cm3": 3.57, "volume_Å3_per_atom": 10.17, "magnetic_order": "none", "dimensions_of_bonding": 3, "is_polar": false, "nearest_neighbours_Å": {"Al–O": 1.75, "Ti–O": 1.93}, "neighbours": {"Al1": "6 O at 1.86 to 2.00 Å [AlO₆ octahedron, angles 81 to 104°]", "Al2": "4 O (2 at 1.75, 1 at 1.76 and 1 at 1.80 Å) [AlO₄ tetrahedron, angles 107 to 114°]", "Ti": "6 O (2 at 1.93 and 4 at 1.97 Å) [TiO₆ octahedron, angles 84 to 96°]", "O1": "3 Al (2 at 1.75 and 1 at 1.88 Å)", "O2": "2 Al at 1.86 Å and 1 Ti at 1.93 Å", "O3": "4 Al (1 at 1.80, 1 at 1.97 and 2 at 2.00 Å)", "O4": "1 Al at 1.76 Å and 2 Ti at 1.97 Å"}, "shortest_distances_of_other_pairs_Å": {"Al–Al": 2.93, "Ti–Ti": 2.93, "Al–Ti": 3.28}, "lowest_mixture_of_other_formulas": [{"formula": "Al2O3", "space_group": "R-3c", "share_of_atoms": 0.769, "formation_energy_eV_per_atom": -3.308, "structure_is_from": "the Materials Project"}, {"formula": "TiO2", "space_group": "I4_1/amd", "share_of_atoms": 0.231, "formation_energy_eV_per_atom": -3.326, "structure_is_from": "the Materials Project"}], "energy_above_that_mixture_meV_per_atom": 21}, "structure": {"cell": {"a": 11.724, "b": 2.935, "c": 9.248, "beta": 123.82}, "sites": [["Al", "4i", 0.238, 0, 0.6323], ["Al", "4i", 0.4631, 0, 0.2892], ["Ti", "2a", 0, 0, 0], ["O", "4i", 0.1047, 0, 0.6846], ["O", "4i", 0.1702, 0, 0.2259], ["O", "4i", 0.3564, 0, 0.5435], ["O", "4i", 0.439, 0, 0.0834]], "relaxed_in": "r²SCAN", "before_relaxation": {"source": "a calculated one, made by putting other elements into a structure from the Materials Project or the Crystallography Open Database and relaxing it with the learned potential PET-OMat", "space_group": "C2/m", "cell": {"a": 11.871, "b": 2.959, "c": 9.345, "beta": 123.88}, "sites": [["Al", "4i", 0.2384, 0, 0.6329], ["Al", "4i", 0.4635, 0, 0.2898], ["Ti", "2a", 0, 0, 0], ["O", "4i", 0.1052, 0, 0.6853], ["O", "4i", 0.17, 0, 0.2256], ["O", "4i", 0.3563, 0, 0.5431], ["O", "4i", 0.4393, 0, 0.0838]]}}, "notes_on_the_results": {"notes": ["Through its 6 O, Al1 shares edges with 4 Al, and corners with 5 Al (Al–O–Al 114 to 124°) and 2 Ti. Through its 4 O, Al2 shares corners with 7 Al (Al–O–Al 114 to 124°) and 2 Ti. Through its 6 O, Ti shares edges with 2 Ti, and corners with 8 Al.", "The TiO₂ in the mixture lies 14 meV per atom below its usual form, which is in space group P4_2/mnm (COD 9001681).", "The relaxed crystal is itself among the listed phases, one built by analogy.", "No moments survive from a start with parallel spins.", "The band gap is indirect, from a point near k = (0.56, 0, −0.18) to the zone-boundary point k = (1, 0, 0). The least direct gap lies at a point near k = (0.59, 0, −0.21). Here k is in the reciprocal axes of the conventional cell."]}, "run_times": {"relaxation_and_ground_state": ["The learned potential PET-MAD, first guess at the structure, which DFT may not use (13 atoms): 12 s on 4 vCPUs (Intel Xeon).", "r²SCAN single point, 2 runs (13 atoms): 6 s (81 k-points, spin-polarised) and 13 s (300 k-points) on 4 vCPUs (Intel Xeon 6975P-C).", "r²SCAN relaxation (13 atoms, 81 k-points, 5 steps): 6 s on 4 vCPUs (AMD EPYC 9R45).", "r²SCAN single point with band energies (13 atoms, 80 k-points, bands at 127 k-points): 5 s on 16 vCPUs (AMD EPYC).", "r²SCAN single point with band energies, 2 runs (13 atoms, 80 k-points): 3 s (bands at 17 k-points) and 13 s (bands at 11 k-points) on 4 vCPUs.", "Together these used 4.9 vCPU-minutes."]}}